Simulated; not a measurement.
{"title": "Later ligand exchange, on θ-TaN(0001), with a full layer of NH in the places of the next N: first TaCl₅ binds at N–H and loses Cl as HCl; and in this step the grafted group loses Cl as HCl to another N–H", "sort": "later ligand exchange", "process": "Steps of this sort occur in a precursor's half-cycle of atomic layer deposition. These molecules and this surface are one of many combinations that were calculated for comparison, and need not be a working process.", "equation": "N–H* + N–TaCl₄* → (N)₂TaCl₃* + HCl", "notation": "A star marks what is bound to the surface. The atoms before a grafted atom count the surface's hydrogens that its ligands have taken, and it may be bonded to more.", "surface": "θ-TaN(0001), with a full layer of NH in the places of the next N, carrying the product of N–H* + TaCl₅ → N–TaCl₄* + HCl. Its Ta atom is bonded to one N of the face's own", "molecules": ["TaCl₅, tantalum pentachloride", "HCl, hydrogen chloride"], "series": [{"series": "on several surfaces: first TaCl₅ binds at X–H and loses Cl as HCl; and in this step the grafted group loses Cl as HCl to another X–H", "what_changes": "the surface", "here": "θ-TaN(0001), with a full layer of NH in the places of the next N"}, {"series": "on θ-TaN(0001), with a full layer of NH in the places of the next N: first TaL₅ binds at N–H and loses L as HL; and in this step the grafted group loses L as HL to another N–H", "what_changes": "the ligand L", "here": "Cl"}, {"series": "on θ-TaN(0001), with a full layer of NH in the places of the next N: TaCl₅ loses one Cl after another, the first as it arrives from the gas", "what_changes": "the number of ligands already lost", "here": 1}], "method": {"slab": "The slab was cut from the bulk crystal, with 7 atomic layers, and Ta outermost on both sides. The lowest 3 are held at the bulk's places. The cell has r²SCAN+rVV10's own lattice constants. θ-TaN has the structure of WC, and isn't the usual hexagonal phase, ε. Barrier films are mostly cubic or amorphous. The full, ordered layer is an idealised ending. For this record DFT relaxed all but the 36 held atoms of the slab's 112 (Ta₄₉N₄₈H₁₁Cl₄), in a periodic cell of 10.15 by 10.15 Å at 120° (0.89 nm²) that is 25 Å high.", "dft": "Plane-wave PAW DFT in our DFT code, with a cutoff of 510 eV (around which the plane waves fade out), a 3×3 mesh of k-points shifted from Γ by 0.5 and 0.5 of a step, Gaussian smearing of 0.2 eV and a dipole correction. Each gas is one molecule in a box, at the same cutoff. Structures were converged on r²SCAN+rVV10's own forces, to 0.03 eV/Å unless a doubt says otherwise, by our optimiser, in which a learned potential only chooses the next point. Each energy is then a single point with a search for lower electronic states, magnetic ones included. The values in rev-vdW-DF2 and RPBE are such single points on r²SCAN+rVV10's structures, and not those methods' own minima or saddles. RPBE has no dispersion term, so can put a state that dispersion binds, as it does a large adsorbed molecule, far too high.", "search": "Paths were searched with the potential PET-MAD (PET-MAD-S 1.6, learned from r²SCAN without spin), with D3(BJ) added. From 27 choices of reacting atoms it relaxed 337 poses with the bonds half made, tried to climb from 27 of them to saddles, and drove the bonds from 30 other starts, and found 41 paths, repeats included. The choices were of these sorts: at an NH bonded to three Ta, with that group's own hydrogen; at an NH bonded to three Ta, with the proton of a neighbour, an NH bonded to three Ta. A second learned potential made 136 further searches for saddles. 5 of the lowest paths were then tried in DFT. A path, or another reaction altogether, may exist.", "zero_point_terms": "They are harmonic, from the vibrations of 15 atoms at and around the reacting bonds, with all the others held. Each is for r²SCAN+rVV10's own states, and needn't suit a method whose value is between others.", "warnings": "The optimiser's points go through the program's interface for dynamics, which can warn of a trajectory's energy whenever the search jumps to an unrelated structure. A real change of electronic state at a given structure shows against its single point, and is then listed as a doubt."}, "known_errors": ["This sort of step missed our check against measurements. Against 4 measured apparent activation energies, of silanes with silica's OH and of water with Al–CH₃, with zero-point terms added, r²SCAN+rVV10 was off by 0.27 eV on average (31% of their mean size), and too low in 2. On the same structures the error was 0.26 eV (30%) in HSE06-D3(BJ), 0.28 eV (33%) in rev-vdW-DF2, 0.48 eV (56%) in RPBE. Of 5 differences over 0.3 eV between those cases, r²SCAN+rVV10 had the right sign in 3, and was off by 0.45 eV (55%) on average. One reference was measured in supercritical CO₂, and one is our slope through two measured rates. No barrier of a metal precursor, or on a nitride, was checked. As a rough test of energies, one molecule's ligand exchanges in r²SCAN+rVV10 released this share of a whole cycle's measured heat, which includes the film's condensation: 72% for Al₂O₃.", "In 97 random steps of this kind, searched with one potential, a second search with twice the tries found a path more than 0.1 eV lower, or one with no barrier, in 16, where barriers averaged 0.9 eV. Three slower ones hadn't ended, and neither search can find a mechanism that wasn't among its routes.", "On our structures, mostly of non-metals, VASP's single points repeated 133 of r²SCAN+rVV10's barriers to 0.008 eV on average (1% of their mean size), and 159 reaction energies to 0.012 eV (1%). A finer k-mesh moved such values by under 0.01 eV on average (under 1%), and by 0.17 eV at most.", "Energies are electronic ones, extrapolated to no smearing, with no zero-point, thermal or entropy terms and no spin–orbit coupling. They hold for this slab and coverage, and the slab's size wasn't varied for this case."], "doubts": ["Some of these results are doubtful; see the notes after them."], "reacting_bonds": {"where_the_product's_search_began": "at an NH bonded to three Ta, with the proton of a neighbour, an NH bonded to three Ta", "bonds_to_form": ["H105–Cl111", "Ta108–N102"], "bonds_to_break": ["N104–H105"], "pairs_that_the_search_drew_together": ["H103–N104"], "bonds_free_to_break_or_stay": ["Ta108–Cl111", "N102–H103"]}, "outcome": "No path for this step was found, so the barrier is unknown. One search ended thus: “The search hadn't ended after 43 DFT calculations.” The product is the lowest that a separate search with the potential found, relaxed by DFT.", "values": [{"quantity": "barrier", "definition": "No path was found.", "eV": null}, {"quantity": "reaction energy", "definition": "The energy of the products apart less that of the surface before the step. It's negative where the step releases energy.", "eV": {"r²SCAN+rVV10": 0.22, "rev-vdW-DF2": 0.2, "RPBE": -0.17}, "agreement": "The slab's 2 methods with dispersion agree on the sign, and span 0.02 eV, or 9% of r²SCAN+rVV10's value. RPBE, without dispersion, has the opposite sign to r²SCAN+rVV10.", "zero_point_term_to_add_eV": {"r²SCAN+rVV10": -0.16}}], "notes": ["In rev-vdW-DF2 the atoms' moments differ much from r²SCAN+rVV10's in the surface before the step and the surface after the step.", "In RPBE the atoms' moments differ much from r²SCAN+rVV10's in the surface before the step and the surface after the step."], "states": {"about": "All of these are r²SCAN+rVV10's, unless a key names another method. An atom's number is its place in the cell, and a bonded neighbour is any atom within about 1.3 times the sum of the covalent radii, which at a saddle can be a mere contact. Energies count from the surface before the step, with any arriving gas far away. Stiff vibrations are the harmonic ones above 1300 cm⁻¹, of the atoms around the reacting bonds alone. Atoms' moments are Hirshfeld's. Where a molecule has no bound empty level, its LUMO is a state of its box. A d band's centre is taken from 10 eV below the Fermi level to 5 eV above. The dipole is the whole cell's, and is positive where its positive end is on top.", "in_order": [{"state": "the surface before the step", "is": "a minimum", "energy_eV": 0.0, "lengths_Å": {"H105–Cl111": 4.19, "Ta108–N102": 3.61, "N104–H105": 1.01, "H103–N104": 3.18, "Ta108–Cl111": 2.38, "N102–H103": 1.01}, "stiff_vibrations_per_cm": [3458, 3494], "bonded_neighbours_Å": {"N102": "H103 1.01, Ta82 2.06, Ta83 2.07, Ta73 2.10", "H103": "N102 1.01", "N104": "H105 1.01, Ta75 2.05, Ta83 2.06, Ta74 2.09", "H105": "N104 1.01", "Ta108": "N85 1.87, Cl109 2.36, Cl110 2.36, Cl112 2.37, Cl111 2.38", "Cl111": "Ta108 2.38"}, "bader_charges_e": {"N102": -1.46, "H103": 0.41, "N104": -1.47, "H105": 0.42, "Ta108": 2.53, "Cl111": -0.61}, "moments_muB": {"cell": -0.06, "N102": -0.02, "H103": 0.0, "N104": 0.02, "H105": 0.0, "Ta108": 0.0, "Cl111": 0.0}, "work_function_eV": 5.02, "d_band_centres_from_the_fermi_level_eV": {"Ta108": -0.03}, "dipole_e_Å": 0.11}, {"state": "the surface after the step", "is": "a minimum", "lengths_Å": {"Ta108–N102": 2.0, "H103–N104": 1.03, "N102–H103": 3.52}, "stiff_vibrations_per_cm": [3373], "bonded_neighbours_Å": {"N102": "Ta108 2.00, Ta82 2.07, Ta73 2.12, Ta83 2.14", "H103": "N104 1.03", "N104": "H103 1.03, Ta74 2.14, Ta83 2.14, Ta108 2.18, Ta75 2.21", "Ta108": "N85 2.00, N102 2.00, N104 2.18, Cl112 2.37, Cl110 2.47, Cl109 2.47"}, "bader_charges_e": {"N102": -1.54, "H103": 0.43, "N104": -1.56, "Ta108": 2.58}, "moments_muB": {"cell": -1.53, "N102": -0.02, "H103": 0.0, "N104": 0.0, "Ta108": -0.01}, "work_function_eV": 5.91, "cell's_moment_by_method_muB": {"r²SCAN+rVV10": 1.5, "rev-vdW-DF2": 0.0, "RPBE": 1.2}, "dipole_e_Å": -0.33, "other_bonds_since_the_reactants": "N104–Ta108 formed"}, {"state": "the leaving gas", "is": "a molecule of HCl", "lengths_Å": {"H105–Cl111": 1.28}, "stiff_vibrations_per_cm": [2970], "bonded_neighbours_Å": {"H105": "Cl111 1.28", "Cl111": "H105 1.28"}, "bader_charges_e": {"H105": 0.29, "Cl111": -0.29}, "homo_lumo_gap_eV": {"r²SCAN+rVV10": 7.77}}]}, "structures": {"about": "Positions in Å of the reacting groups and the atoms that hold them, with the vacuum along +z. The slab is periodic in its plane, so two bonded atoms may be printed a cell apart. The minima and saddles are r²SCAN+rVV10's.", "the surface before the step": "Ta73 7.62 4.40 14.67; Ta74 7.62 7.33 14.67; Ta75 5.09 8.80 14.62; Ta82 5.09 2.92 14.63; Ta83 5.11 5.86 14.63; N85 8.45 5.86 16.10; N102 5.88 4.38 15.85; H103 5.81 4.34 16.86; N104 5.89 7.35 15.83; H105 5.81 7.36 16.85; Ta108 8.43 5.83 17.97; Cl109 10.30 4.67 18.84; Cl110 6.55 6.97 18.83; Cl111 7.26 3.89 18.70; Cl112 9.60 7.76 18.69", "the surface after the step": "Ta73 7.62 4.39 14.61; Ta74 7.61 7.33 14.63; Ta75 5.08 8.79 14.63; Ta82 5.11 2.98 14.67; Ta83 5.07 5.86 14.63; N85 8.44 5.84 15.92; N102 5.95 4.40 15.92; H103 5.64 7.80 16.80; N104 5.95 7.27 15.98; Ta108 6.87 5.68 17.16; Cl109 4.87 5.82 18.59; Cl110 7.75 7.49 18.59; Cl112 7.79 4.09 18.64"}, "notes_on_the_results": {"doubts": ["The program warned of the electronic state or energy of the surface before the step (unconfirmed state).", "The program warned of the electronic state or energy of the surface after the step (changed order, unconfirmed state)."]}, "run_times": ["search for the lowest product with the learned potential PET-MAD and D3(BJ), 2 runs (112 to 114 atoms): 321 to 340 s each on 16 vCPUs (AMD EPYC).", "first guesses at the step's saddles with the learned potential PET-MAD and D3(BJ), 3 runs (112 to 114 atoms): 231 to 328 s each on 16 vCPUs (AMD EPYC, Intel Xeon).", "relaxations with a learned potential, and not DFT, 2 runs (110 to 112 atoms): 18 to 33 s each on one shared H100.", "checks of the proposed structures with the learned potential PET-MAD and D3(BJ), 4 runs (112 to 114 atoms): 18 to 202 s each on 8 vCPUs (AMD EPYC, Intel Xeon).", "r²SCAN+rVV10 relaxation in our DFT code, with the learned potential PET-MAD choosing the steps, 8 runs (108 to 112 atoms): 125 to 14,450 s each on 16 vCPUs (AMD EPYC, Intel Xeon).", "r²SCAN+rVV10 single point in our DFT code, with a search for lower electronic states, 8 runs (108 to 112 atoms): 4,977 to 9,955 s each on 16 vCPUs (AMD EPYC, Intel Xeon).", "r²SCAN+rVV10 relaxation of a molecule in our DFT code, with the learned potential PET-MAD choosing the steps, 2 runs (2 to 6 atoms): 18 to 35 s each on 8 vCPUs (AMD EPYC, Intel Xeon).", "r²SCAN+rVV10 single point of a molecule in our DFT code, with a search for lower electronic states, 2 runs (2 to 6 atoms): 31 to 33 s each on 8 vCPUs (AMD EPYC, Intel Xeon).", "search for the step's paths with the learned potential PET-MAD and D3(BJ), 2 runs (112 atoms): 5,965 to 8,272 s each on 16 vCPUs (AMD EPYC).", "searches for saddles and their ends with a learned potential, and not DFT, 6 runs (112 atoms): 11 to 278 s each on one shared H100.", "turning groups about their bonds, with no energies, 2 runs: 2 s each on 4 vCPUs (AMD EPYC, Intel Xeon).", "r²SCAN+rVV10 search for saddles and their ends in our DFT code, with the learned potential PET-MAD choosing the steps, 2 runs (112 atoms): 54,903 to 59,963 s each on 16 vCPUs (AMD EPYC, Intel Xeon).", "rev-vdW-DF2 single point of a molecule in our DFT code, with a search for lower electronic states (2 atoms): 15 s on 8 vCPUs (AMD EPYC 9755).", "RPBE single point of a molecule in our DFT code, with a search for lower electronic states (2 atoms): 8 s on 8 vCPUs (AMD EPYC 9755).", "rev-vdW-DF2 single point in our DFT code, with a search for lower electronic states, 2 runs (110 to 112 atoms): 532 to 1,167 s each on 16 vCPUs (AMD EPYC, Intel Xeon).", "RPBE single point in our DFT code, with a search for lower electronic states, 2 runs (110 to 112 atoms): 1,217 to 1,563 s each on 16 vCPUs (AMD EPYC).", "r²SCAN+rVV10 force constants by finite differences in our DFT code, 2 runs (110 to 112 atoms): 10,212 to 12,561 s each on 16 vCPUs (AMD EPYC, Intel Xeon).", "r²SCAN+rVV10 force constants by finite differences in our DFT code (2 atoms): 37 s on 8 vCPUs (AMD EPYC 9755)."]}